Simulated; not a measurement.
{"formula": "RbV2TeO8", "space_group": "P-3", "property": "magnetic ground state among collinear orders", "method": {"name": "r²SCAN", "program": "dft", "known_error": "On oxides and halides that come out as metals without a U in our tests, it told rightly whether a magnet has a net moment or is an antiferromagnet in 25 of 44, and gave moments to 32 of 38 that have no magnetic order. Its competing phases and elements may have used any of our builds. Put on one zero, their energies agreed within 0.13 meV per atom in nine of ten, but about one magnetic run in fifty ended in another state."}, "notes": ["The values leave out spin–orbit coupling."], "structure": {"cell": {"a": 5.314, "c": 8.002}, "sites": [["Rb", "1a", 0, 0, 0], ["V", "2d", "1/3", "2/3", 0.2851], ["Te", "1b", 0, 0, 0.5], ["O", "2d", "1/3", "2/3", 0.0839], ["O", "6g", 0.053, 0.3249, 0.3538]], "relaxed_in": "r²SCAN", "starting_structure": "a calculated one from the Alexandria database"}, "values": {"magnetic_order": "none", "kind_of_order_is_decided_in_this_method": true, "net_moment_μB_per_formula_unit": 0.0}, "ground_state": {"method": "r²SCAN", "program": "dft", "energy_above_hull_meV_per_atom": 66}, "notes_on_the_results": {"notes": ["No lower state came from starting with parallel or opposed spins.", "The ground state's Fermi level lies about 0.2 eV above a gap of about 2.5 eV, with 1 electron between them for every 12 atoms, and about 0.6 eV below a gap of about 0.6 eV, with 1 hole between them for every 12 atoms."]}}